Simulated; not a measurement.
{"formula": "Y3RuIn5", "space_group": "P-62m", "property": "Mössbauer parameters", "of": {"nucleus": "99Ru"}, "method": {"name": "r²SCAN", "program": "dft", "known_error": "In our tests its isomer shifts missed 11 measured ones by 0.06 mm/s on average, of a range of 1.9."}, "notes": ["The parameters are for atoms at rest. Velocities are for the γ ray of 89.4 keV. The coupling is eQVzz, for the excited level's tabulated quadrupole moment Q of +231 mb (Stone, IAEA, INDC(NDS)-0833, 2021).", "The isomer shift is against Ru metal, from the density at the nucleus by a straight line that is fitted to the measured shifts of 11 sites. Four of those are complex ions, which we calculated in salts of our own choice. We haven't compared this nucleus's calculated couplings with measured ones.", "Spin–orbit coupling is left out, which can move the gradients at and beside In. In our tests it moved some heavy elements' by next to nothing, and Bi's in Bi₂Se₃ by over half."], "structure": {"cell": {"a": 7.437, "c": 4.525}, "sites": [["Y", "3f", 0.3897, 0, 0], ["Ru", "1a", 0, 0, 0], ["In", "2d", "1/3", "2/3", 0.5], ["In", "3g", 0.7642, 0, 0.5]], "relaxed_in": "r²SCAN", "starting_structure": "a guess, made by putting other elements into another crystal's structure, and relaxing or resizing it with learned potentials"}, "values": {"sites": {"Ru": {"isomer_shift_mm_per_s": -0.4, "quadrupole_coupling_mm_per_s": -0.2, "Vzz_1e21_V_per_m2": -2.53, "asymmetry": 0, "Vzz_axis": "along c"}}}, "ground_state": {"method": "r²SCAN", "program": "dft", "energy_above_hull_meV_per_atom": 0, "magnetic_order": "none"}, "notes_on_the_results": {"notes": ["By Löwdin's projections, Ru's d orbitals hold 7.58 electrons, and dxy + dx²−y² − (dxz + dyz)/2 − dz² is +0.11, with z along the axis of Vzz. These counts move charge from anions to cations, so they compare only between sites with like neighbours, and to about 0.03 electron. A positive imbalance makes Vzz more positive, but uneven p orbitals, which aren't counted, often outweigh it."]}, "run_times": {"this_property": ["r²SCAN single point with electric field gradients (9 atoms, 2,178 k-points): 16 s on 16 vCPUs (AMD EPYC).", "r²SCAN single point with electric field gradients (9 atoms, 1,134 k-points): 43 s on 4 vCPUs (AMD EPYC).", "r²SCAN single point (9 atoms, 539 k-points): 29 s on 4 vCPUs (AMD EPYC).", "Together these used 9.1 vCPU-minutes."]}}